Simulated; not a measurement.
{"formula": "Ca4(CN2)N2", "space_group": "Pnma", "property": "point defect", "of": {"defect": "Ca vacancy", "site": ["Ca", "4c", 0.3764, 0.25, 0.8845]}, "method": {"name": "r²SCAN supercell at one k-point, searched from several starting structures in PBEsol, corrected for its size, and set against HSE06's band edges", "program": "VASP 6.6.1, with our DFT code for the band edges and the permittivity, our DFT code for the search for higher spins, and pydefect 0.10.1 for the correction", "known_error": "This sort of defect wasn't checked systematically, but donors' levels deeper than 0.1 eV were 0.4 eV from measured ones on average, and anion vacancies' 0.6 eV, and localised holes were up to 0.8 eV too deep; formation energies were 0.5 eV off for Schottky and Frenkel pairs, nearly all in halides, and a like calculation of neutral oxygen vacancies was 0.8 eV off."}, "notes": ["At a charge of 0 or above, the vacancy's holes can bond the anions around it in many ways. So further starting structures brought those anions together, or moved one towards the empty site. The most promising new structures, if any, were also relaxed in r²SCAN, and count where it finds them clearly lower. A still lower one isn't ruled out.", "N₂ is taken as no richer than at 1000 K and 1 bar, and all else is at 0 K.", "The remaining notes are on the crystal's structure and ground state.", "The gap in r²SCAN is typically 20 to 30% too narrow, by our tests."], "caution": "Some of these results are doubtful; see the notes after them.", "values": {"host_band_gap_eV": 2.79, "stable_charges": null, "transition_levels": [{"charges": "+2/+1", "above_valence_band_eV": 0.8, "below_conduction_band_eV": 1.99}, {"charges": "+1/0", "above_valence_band_eV": null, "below_conduction_band_eV": null}, {"charges": "0/-1", "above_valence_band_eV": null, "below_conduction_band_eV": null}, {"charges": "-1/-2", "above_valence_band_eV": 1.31, "below_conduction_band_eV": 1.48, "kind": "hole localised at the defect"}], "formation_energy_with_fermi_level_at_valence_band_top_eV": {"+2": 1.51, "+1": 2.31, "0": null, "-1": 4.32, "-2": 5.63}, "formation_energy_with_fermi_level_in_mid_gap_eV": 2.84, "growth_for_these_energies": {"favours_the_defect": "most", "chemical_potentials_from_elements_at_0_K_eV": {"Ca": -0.98}, "in_equilibrium_with": ["N₂ gas at 1000 K and 1 bar", "solid CaCN₂ from the Materials Project"]}, "opposite_growth": {"chemical_potentials_from_elements_at_0_K_eV": {"Ca": -0.46}, "in_equilibrium_with": ["solid Ca₂C₃ from our own calculations", "solid Ca₂N from the Materials Project"], "adds_to_formation_energy_eV": 0.52}, "unpaired_electrons": {"+2": 2, "+1": 1, "0": 2, "-1": 1, "-2": 0}, "capture_of_a_carrier": {"charge_before": -1, "captures": "electron", "zero_phonon_line_eV": 1.48, "relaxation_energy_eV": 0.5, "mean_phonon_energy_meV": 52, "huang_rhys_factor": 9.7, "classical_barrier_to_nonradiative_capture_eV": 0.47, "emission_peak_if_radiative_eV": 0.97, "emission_width_at_300_K_eV": 0.44}}, "structure": {"cell": {"a": 11.414, "b": 3.555, "c": 13.841}, "sites": [["Ca", "4c", 0.1133, 0.25, 0.1718], ["Ca", "4c", 0.1403, 0.25, 0.7605], ["Ca", "4c", 0.3764, 0.25, 0.8845], ["Ca", "4c", 0.3797, 0.25, 0.46], ["C", "4c", 0.3603, 0.25, 0.0873], ["N", "4c", 0.2332, 0.25, 0.3154], ["N", "4c", 0.2672, 0.25, 0.0423], ["N", "4c", 0.4543, 0.25, 0.1318], ["N", "4c", 0.5003, 0.25, 0.6167]], "relaxed_in": "r²SCAN", "starting_structure": "a calculated one from the Materials Project"}, "ground_state": {"method": "r²SCAN", "program": "our DFT code", "energy_above_hull_meV_per_atom": 0, "magnetic_order": "none"}, "notes_on_the_results": {"notes": ["Charges from +4 to −2 were calculated, in a supercell of 108 atoms whose images lie 10.7 Å apart. There, at one mean-value k-point, away from Γ, VASP relaxed 35 defect structures with PBEsol, and then, with r²SCAN, the best at each charge that the defect held. A relaxation stops, often at its first step in the second functional, once it is predicted to gain under 4 meV more in the first or 8 meV in the second, and that gain is counted. One that runs out of steps may have up to 50 meV left. The size correction (after Kumagai and Oba) uses a static permittivity of 14.1 to 16.0 by axis. Of three sites it is on the one that is lowest at a charge of −2, by 0.35 and 0.37 eV in PBEsol. Its other charges were started only there, and on another site its levels may differ. Of the four sites that Ca has, only three were calculated.", "Aligned by the mean electrostatic potential, HSE06's valence-band top lies 0.48 eV below r²SCAN's, and its conduction-band bottom 0.16 eV above r²SCAN's, whose gap is 2.14 eV with the supercell's settings. Unless it is said below, a deep level stays put while those edges move, so its depth changes by that edge's shift.", "The charges' crossing (+1/−2) lies 1.10 eV above the valence-band top. At the level (−1/−2) the hole is localised on and around one N (one with 5 Ca neighbours). Its energy is taken from the orbital that it empties, in the distorted cell with that orbital filled, since r²SCAN would spread it out, and moves with the valence-band top from r²SCAN to HSE06.", "At a charge of −2, its 5 nearest N (at first 2.38 to 2.64 Å away) move about 0.25 Å outwards, and its nearest C (at first 2.81 Å away) moves about 0.05 Å outwards. At a charge of +1, with one unpaired electron and 78% of the atoms' spin on two N, one N atom nearby moves 2.4 Å, into the empty site, and then has 1 N at 1.29 Å. At a charge of +2, with two unpaired electrons and 85% of the atoms' spin on two N, one N atom nearby moves 2.3 Å, and then has 1 N at 1.27 Å. At a charge of −1 the defect has the localised hole. 48% of its orbital is on one N, with 28% in all on two more N and 9% on one Ca nearby. The first N's 5 bonds to Ca, of 2.25 to 2.51 Å, lengthen by between 0.02 and 0.07 Å.", "Where a closed shell's last filled and first empty orbitals lay close in energy and were at least partly localised, our DFT code relaxed it in r²SCAN both without spin and as a triplet. For the charge of +4, where they lay 0.02 eV apart, the triplet puts a hole into the valence band, and so isn't counted as a state of the defect; its total energy is 0.39 eV lower than the closed shell's. With the true, wider gap the defect might hold such a triplet, so the spin at +4 is unsure in r²SCAN. For the charge of +2, where they lay 0.49 eV apart, the triplet was then relaxed in VASP too, and there it lies 0.35 eV lower than the closed shell, and so takes its place. For the charge of 0, where they lay 0.37 eV apart, the triplet was then relaxed in VASP too, and there it lies 0.35 eV lower than the closed shell, and so takes its place. No state with opposed spins and no net moment was sought.", "For the charge of +4 the higher spin is passed over only for how its spread carriers are counted. With the true, wider gap the defect might hold them otherwise than in r²SCAN, and that spin might then be the lower. So the energy at a charge of +4 turns on that, and isn't settled. That leaves the list of stable charges unsettled.", "At a charge of −1 the defect can capture an electron from the conduction-band bottom, which frees 1.48 eV. The atoms then move, by 1.7 amu^½ Å in mass-weighted distance, and give 0.50 eV to phonons, so the emission peaks at 0.97 eV. Of that relaxation, 0.22 eV is the correction for the cell's size, mostly for the ions' polarisation beyond it. The motion and its forces are only those within the cell. By the forces that set off that motion, the phonons' mean energy is 52 meV, and so the Huang–Rhys factor is 9.7. That makes the band 0.38 eV wide at half its height in the cold, and 0.44 eV at 300 K. The two states' parabolas cross 0.47 eV up, which is the classical barrier to capture without light. Any error in HSE06's gap passes into these energies. Stiff modes rule the phonons' mean energy, so the Huang–Rhys factor is a lower bound. The electron is taken from its band's edge, though by this method it first traps itself in this crystal, by 0.39 eV, which would lower the zero-phonon line by as much. In our tests in GaN, this method's emission peaks were 0.15 to 0.9 eV too low.", "This method gives each carrier all of its band edge's move from r²SCAN to HSE06, or none of it, though a carrier may really take a part. Carriers that several atoms near the defect share are given none, which may leave the calculated state too low at a charge of +4 and +2. Carriers in a wide orbital are given all of it, which raises the calculated state by 1.0 eV at a charge of +4, and may be too much. So the energy at a charge of +4 turns on that, and isn't settled.", "The state at a charge of 0 came out unstable beside a stable one with an odd electron, from whose structure it wasn't started. So a lower form or spin of it may have been missed, and its energy and levels aren't settled. By this method a hole also traps itself in the perfect crystal, by 0.31 eV, so no more than the rest of its depth binds it to the defect.", "These numbers aren't settled, and are only for information. The charges that came out stable are +2, +1, −1 and −2. With the Fermi level at the valence-band top, the formation energy came out at 2.67 eV at a charge of +4 and 4.05 eV at 0. Counted from the valence-band top, the runs put the level (+1/−1) at 1.00 eV.", "Its structure at a charge of 0 isn't described here, and may differ by bonds that are broken or made. Each charge's spin was chosen at a k-point that splits degenerate levels, and in PBEsol unless another came close there or a triplet was run as above, so a higher one may be the true one. Only the nearest neighbours are listed, so longer bonds may be left out. HSE06 often makes so wide a gap too narrow, by a few tenths of an eV or, in the widest, by over 2 eV, so levels may lie further from one edge or both than is given, and one just inside the true gap may be missed. The edges' error also passes into the formation energies of charged states, and of those with a shallow or localised carrier."]}, "run_times": {"this_property": ["Our DFT code, r²SCAN single point (36 atoms, 20 k-points): 26 s on 4 vCPUs (Intel Xeon Platinum 8259CL).", "Our DFT code, HSE06 single point with band energies (36 atoms, 24 k-points, bands at 1 k-point): 2.7 min on 32 vCPUs (Intel Xeon).", "Our DFT code, r²SCAN single point with band energies (36 atoms, 48 k-points, bands at 4 k-points): 22 s on 4 vCPUs (AMD EPYC 9R45).", "Our DFT code, r²SCAN DFPT Γ-point phonons, permittivity and Born charges with their ground state (36 atoms, 28 k-points, further k-points of its own for the field's response): 89 s on 16 vCPUs (AMD EPYC).", "pydefect, finite-size charge corrections, 46 runs: 2 to 8 s each on 4 vCPUs, summing to 2.2 min.", "Our DFT code, r²SCAN relaxation of a supercell's atoms, to compare its spins, 6 runs (107 atoms, 1 k-point): from 2.8 min (2 steps) to 17 min (spin-polarised, 4 steps) on 4 vCPUs (Intel Xeon), summing to 52 min.", "Its runs, timed or not, include those on the perfect crystal, and any on an element, but not those behind its hull of competing phases."]}}